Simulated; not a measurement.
{"material": "amorphous SiO₂/largely crystalline HfO₂ with an oxide layer of 75% Y and 25% P", "family": "dipole layers between amorphous silica and largely crystalline hafnia", "design": {"dopant": "P", "codopant": "Y", "share": 75}, "added_cations_1e14_per_cm2": {"P": 1.81, "Y": 5.44}, "method": "Learned potentials made this structure. NEP89 quenched the two films, and PET-MAD relaxed them, and then, with every mass set to 25 u, melted the middle of the stack at 5000 K, held it at 3200 K for 4.5 ps, cooled it to 1400 K in 9 ps and then to 100 K, and relaxed it. r²SCAN at 500 eV (PAW, Γ point, dipole correction) then relaxed it for up to 12 steps, towards 0.12 eV/Å. Atoms tagged 0 stayed where the potentials put them, and those tagged 2 moved as one body. The undoped stacks' and crystalline oxides' values were calculated beforehand in the DFT code, with the same PAW files. A threshold shift is the vacuum step of a blank, which is the same stack with a layer of HfO₂, less this stack's. In trials with P alone, no chain of bonds joined the silica to the hafnia in 3 of 16 cells. The shift of such a cell is that of two separate faces with the oxide between them, and not of a bonded gate stack.", "check_against_measurements": "This method missed its check: for six elements, differences between mean shifts were 0.32 V off, where 0.25 was allowed and predicting no change gives 0.44. That supports a large change's direction, and not its size. The other quantities are unchecked. No measured shift was compared for P. Measured with Y alone, in other stacks: −0.14 V for 0.1 nm of its oxide, and −0.22 V for 0.7 nm (Zheng et al., IEEE Transactions on Electron Devices, 2022).", "limits": "There is no silicon channel, gate metal or fixed charge, and the layer was put at the interface by hand. The potentials have no explicit long-range electrostatics. PET-MAD's energies favour large dipoles more than r²SCAN's do, so it probably exaggerates differences between layers. The slab's free faces can set its gap. The melt's height is fixed by an assumed volume for each oxide, which the added thickness mostly repeats.", "note": "This is one small glass. Its step scatters from glass to glass by 0.6 to 1.2 V, depending on the layer, so only the mean of many is a prediction. A state's shares are as the DFT code divides it among the atoms, and another division would give other shares.", "zero_of_the_shifts": "The blank only adds HfO₂ to HfO₂, which should shift nothing, yet its vacuum step lies 0.26 ± 0.05 V from that of the stack with no layer, for an unknown cause. So the zero of these shifts is unsure by about that much, and those from the blank were mostly more negative than the measured ones.", "threshold_shift_of_all_cells_V": {"mean": -0.339, "standard_error": 0.076, "cells": 128, "mean_from_the_stack_with_no_layer": -0.074}, "r2SCAN": {"vacuum_step_hafnia_less_silica_eV": -0.752, "slab_gap_eV": 3.995, "highest_filled_state_shares": {"O": 0.95, "Si": 0.04, "Hf": 0.0, "Y": 0.01, "P": 0.0}, "lowest_empty_state_shares": {"O": 0.58, "Si": 0.04, "Hf": 0.22, "Y": 0.16, "P": 0.01}, "threshold_shift_V": -0.255, "largest_force_left_eV_per_angstrom": 0.099, "dopants": {"P": {"effective_coordination_number": 3.98, "oxygen_bond_angstrom": 1.542, "share_of_its_oxygens_on_Si": 0.0, "share_of_its_oxygens_on_Hf": 0.62}, "Y": {"effective_coordination_number": 4.71, "oxygen_bond_angstrom": 2.225, "share_of_its_oxygens_on_Si": 0.3, "share_of_its_oxygens_on_Hf": 0.59}}, "Si_O_Si_bridges": 45, "oxygens_on_one_Si": 6, "O_O_bonds": 0}, "structure_from_the_learned_potentials": {"cell_angstrom": [10.5, 10.5, 30.0], "elements": "O Si O Si O O O O O O Si O Si O O O O Si O Si O O O Si O O Si O O O O Si Si Si O O Si O Si O O O O O O O Si Si Si O Si O Si Si O Si O O O O Si O Si Si O O O O O O Si O O Hf O O Hf Hf Hf Hf O Hf O O Hf O Hf Hf Hf Hf O Hf O O O Hf O O Hf Hf O O O O O O O O O O O Hf Hf O O O O O Hf O Hf Hf O Hf Hf O O O Hf O O O O O O O Hf O O O O O O O Y P O Y O O Y P Y O O Y Y O O O O O O O O O", "tags": "0111001110100100101001000110011000001110001100011101000001111011111110112112122221121222211112211221122221221212112122212112111222211211111212111111111111111111111111", "positions_angstrom": [[3.092, 1.121, 7.848], [0.465, 9.539, 10.398], [5.36, 5.818, 10.114], [6.185, 9.077, 11.395], [2.183, 6.984, 6.056], [3.866, 6.94, 8.097], [1.698, 2.23, 9.846], [10.01, 8.444, 9.702], [3.6, 2.047, 11.573], [9.058, 6.115, 8.766], [4.407, 0.869, 12.376], [5.565, 9.463, 7.689], [1.804, 0.98, 8.813], [10.468, 6.065, 10.86], [3.583, 2.873, 6.034], [0.832, 9.074, 6.695], [9.555, 2.85, 10.595], [8.568, 6.41, 7.255], [1.764, 10.086, 9.613], [7.041, 9.083, 8.251], [3.903, 4.361, 8.331], [1.19, 8.878, 11.651], [1.005, 6.893, 8.368], [4.42, 4.039, 6.816], [9.868, 6.897, 6.366], [5.933, 7.908, 12.454], [7.26, 1.052, 12.057], [9.535, 0.22, 5.687], [8.294, 2.97, 8.316], [0.928, 1.816, 12.322], [4.904, 10.131, 11.405], [8.001, 0.454, 6.22], [0.483, 0.132, 6.422], [3.167, 1.306, 6.243], [6.786, 10.088, 5.482], [8.024, 4.979, 6.633], [2.508, 5.615, 11.946], [7.898, 6.321, 11.238], [9.286, 6.038, 12.023], [7.524, 7.674, 7.497], [7.779, 2.079, 6.041], [0.487, 0.898, 7.868], [6.777, 8.881, 9.869], [1.565, 6.656, 12.86], [7.997, 10.326, 7.749], [5.934, 3.531, 7.023], [3.774, 6.914, 6.453], [8.063, 2.866, 9.9], [2.106, 2.611, 11.371], [3.366, 0.48, 13.538], [7.532, 3.424, 6.965], [3.77, 5.546, 12.862], [3.947, 5.738, 9.204], [5.308, 9.598, 6.092], [4.627, 8.132, 5.741], [0.841, 7.464, 6.844], [4.285, 0.281, 5.675], [7.36, 1.494, 10.495], [7.424, 9.936, 12.173], [9.967, 0.234, 10.855], [9.96, 1.656, 11.595], [4.343, 5.45, 5.989], [10.303, 6.848, 9.457], [6.554, 5.336, 11.169], [7.116, 4.022, 10.394], [0.777, 9.067, 14.155], [6.318, 5.008, 12.719], [2.801, 5.968, 10.355], [8.698, 1.653, 12.723], [1.712, 0.873, 5.61], [0.724, 8.025, 12.915], [5.894, 1.517, 12.793], [3.767, 3.078, 22.512], [8.218, 6.548, 16.764], [3.316, 10.242, 18.746], [8.968, 8.325, 24.466], [1.409, 9.501, 19.558], [10.265, 3.073, 24.094], [2.353, 8.326, 22.993], [5.017, 3.074, 24.096], [6.488, 10.074, 22.704], [6.688, 1.551, 19.191], [8.187, 4.65, 16.156], [9.017, 6.573, 22.508], [8.781, 9.921, 20.393], [8.967, 1.327, 24.466], [10.264, 6.573, 24.094], [10.266, 10.073, 24.095], [7.602, 1.324, 22.99], [3.661, 1.088, 17.255], [5.206, 7.701, 20.094], [3.435, 2.835, 20.339], [7.57, 0.116, 14.995], [9.017, 10.073, 22.509], [3.719, 8.327, 24.469], [6.372, 3.959, 17.157], [10.44, 8.503, 20.701], [3.718, 4.83, 24.47], [2.352, 4.827, 22.994], [6.651, 6.362, 19.79], [6.48, 5.898, 17.814], [0.909, 4.824, 24.516], [3.718, 1.327, 24.469], [8.968, 4.826, 24.467], [1.24, 6.576, 22.705], [1.186, 8.163, 18.238], [9.018, 3.074, 22.508], [6.161, 8.323, 24.514], [2.685, 8.324, 20.802], [6.49, 3.073, 22.705], [7.449, 0.826, 17.38], [5.016, 10.073, 24.095], [1.73, 0.875, 14.685], [7.85, 8.036, 20.886], [6.16, 1.324, 24.517], [9.612, 7.694, 15.892], [1.239, 3.074, 22.707], [1.239, 10.076, 22.706], [7.603, 4.824, 22.991], [8.166, 1.512, 20.718], [2.352, 1.325, 22.994], [3.61, 6.387, 20.254], [5.308, 0.466, 16.088], [7.602, 8.324, 22.991], [9.621, 6.7, 20.544], [2.625, 4.707, 20.849], [2.721, 2.523, 18.442], [3.767, 10.075, 22.51], [5.016, 6.573, 24.094], [6.488, 6.574, 22.704], [3.768, 6.577, 22.51], [2.726, 2.156, 15.79], [4.598, 4.867, 16.245], [0.91, 8.324, 24.518], [7.886, 5.083, 20.847], [2.372, 1.33, 20.926], [9.158, 3.466, 20.174], [10.24, 0.088, 19.28], [10.455, 4.955, 20.5], [0.91, 1.323, 24.518], [5.076, 1.595, 20.361], [6.16, 4.823, 24.516], [0.126, 2.194, 15.172], [6.892, 2.461, 15.585], [8.838, 3.297, 14.489], [6.774, 0.931, 16.017], [3.513, 6.164, 18.2], [8.28, 8.675, 14.313], [9.36, 4.837, 13.066], [8.655, 6.778, 18.749], [1.376, 8.112, 16.186], [3.414, 5.783, 16.712], [4.66, 9.798, 20.459], [3.446, 7.041, 15.802], [9.622, 7.523, 12.81], [5.277, 6.413, 13.967], [1.113, 3.219, 17.103], [7.011, 7.313, 15.316], [7.476, 3.426, 18.8], [5.267, 2.405, 17.826], [2.121, 10.246, 16.243], [2.009, 5.162, 16.525], [6.844, 10.094, 19.642], [10.147, 3.072, 18.582], [1.845, 4.116, 11.811], [5.154, 5.091, 20.178]]}, "structure_after_r2SCAN": {"cell_angstrom": [10.5, 10.5, 30.0], "elements": "O Si O Si O O O O O O Si O Si O O O O Si O Si O O O Si O O Si O O O O Si Si Si O O Si O Si O O O O O O O Si Si Si O Si O Si Si O Si O O O O Si O Si Si O O O O O O Si O O Hf O O Hf Hf Hf Hf O Hf O O Hf O Hf Hf Hf Hf O Hf O O O Hf O O Hf Hf O O O O O O O O O O O Hf Hf O O O O O Hf O Hf Hf O Hf Hf O O O Hf O O O O O O O Hf O O O O O O O Y P O Y O O Y P Y O O Y Y O O O O O O O O O", "tags": "0111001110100100101001000110011000001110001100011101000001111011111110112112122221121222211112211221122221221212112122212112111222211211111212111111111111111111111111", "positions_angstrom": [[3.092, 1.121, 7.848], [0.508, 9.482, 10.337], [5.374, 5.781, 10.084], [6.227, 9.024, 11.344], [2.183, 6.984, 6.056], [3.866, 6.94, 8.097], [1.707, 2.24, 9.819], [9.994, 8.433, 9.651], [3.662, 2.01, 11.479], [9.058, 6.115, 8.766], [4.473, 0.818, 12.261], [5.565, 9.463, 7.689], [1.804, 0.98, 8.813], [10.506, 6.017, 10.812], [3.583, 2.873, 6.034], [0.832, 9.074, 6.695], [9.596, 2.814, 10.546], [8.568, 6.41, 7.255], [1.8, 10.068, 9.573], [7.041, 9.083, 8.251], [3.903, 4.361, 8.331], [1.254, 8.711, 11.511], [1.005, 6.893, 8.368], [4.42, 4.039, 6.816], [9.868, 6.897, 6.366], [5.946, 7.84, 12.358], [7.324, 0.978, 12.008], [9.535, 0.22, 5.687], [8.294, 2.97, 8.316], [0.991, 1.786, 12.262], [4.972, 10.098, 11.285], [8.001, 0.454, 6.22], [0.483, 0.132, 6.422], [3.167, 1.306, 6.243], [6.786, 10.088, 5.482], [8.024, 4.979, 6.633], [2.57, 5.591, 11.946], [7.921, 6.254, 11.183], [9.309, 5.965, 11.953], [7.524, 7.674, 7.497], [7.779, 2.079, 6.041], [0.487, 0.898, 7.868], [6.826, 8.821, 9.836], [1.588, 6.588, 12.88], [7.997, 10.326, 7.749], [5.934, 3.531, 7.023], [3.774, 6.914, 6.453], [8.085, 2.823, 9.892], [2.17, 2.59, 11.334], [3.418, 0.355, 13.372], [7.532, 3.424, 6.965], [3.84, 5.569, 12.837], [3.947, 5.738, 9.204], [5.308, 9.598, 6.092], [4.627, 8.132, 5.741], [0.841, 7.464, 6.844], [4.285, 0.281, 5.675], [7.419, 1.426, 10.446], [7.476, 9.864, 12.108], [10.044, 0.177, 10.844], [10.023, 1.619, 11.533], [4.343, 5.45, 5.989], [10.305, 6.836, 9.442], [6.564, 5.288, 11.14], [7.11, 3.952, 10.39], [0.769, 9.074, 13.992], [6.358, 4.954, 12.689], [2.814, 5.969, 10.355], [8.764, 1.594, 12.646], [1.712, 0.873, 5.61], [0.752, 7.955, 12.815], [5.947, 1.458, 12.713], [4.085, 2.845, 22.255], [8.378, 6.437, 16.58], [3.589, 10.058, 18.5], [9.286, 8.091, 24.21], [1.689, 9.31, 19.335], [10.582, 2.84, 23.838], [2.671, 8.093, 22.737], [5.334, 2.841, 23.84], [6.806, 9.841, 22.448], [6.945, 1.344, 18.973], [8.342, 4.552, 15.99], [9.335, 6.34, 22.252], [9.063, 9.699, 20.134], [9.285, 1.093, 24.21], [10.582, 6.34, 23.838], [10.584, 9.84, 23.839], [7.919, 1.091, 22.734], [3.829, 0.929, 17.028], [5.485, 7.49, 19.897], [3.74, 2.619, 20.085], [7.728, 0.126, 14.724], [9.334, 9.84, 22.252], [4.036, 8.094, 24.213], [6.532, 3.836, 17.019], [10.726, 8.288, 20.448], [4.036, 4.597, 24.214], [2.67, 4.594, 22.738], [6.938, 6.174, 19.599], [6.668, 5.791, 17.619], [1.226, 4.591, 24.26], [4.036, 1.094, 24.212], [9.286, 4.592, 24.211], [1.557, 6.343, 22.449], [1.478, 7.984, 18.0], [9.336, 2.841, 22.252], [6.479, 8.09, 24.258], [2.969, 8.106, 20.548], [6.808, 2.84, 22.449], [7.61, 0.658, 17.123], [5.334, 9.84, 23.839], [1.806, 0.757, 14.531], [8.142, 7.808, 20.634], [6.478, 1.09, 24.261], [9.794, 7.581, 15.738], [1.557, 2.841, 22.451], [1.557, 9.843, 22.45], [7.92, 4.591, 22.734], [8.457, 1.284, 20.456], [2.669, 1.092, 22.738], [3.895, 6.178, 20.05], [5.461, 0.372, 15.82], [7.919, 8.091, 22.735], [9.919, 6.476, 20.296], [2.925, 4.477, 20.601], [2.919, 2.351, 18.215], [4.085, 9.842, 22.254], [5.333, 6.34, 23.838], [6.806, 6.34, 22.447], [4.086, 6.344, 22.254], [2.875, 2.016, 15.581], [4.759, 4.755, 16.061], [1.228, 8.091, 24.262], [8.193, 4.871, 20.602], [2.676, 1.106, 20.661], [9.417, 3.246, 19.913], [10.508, -0.137, 19.016], [10.737, 4.727, 20.17], [1.228, 1.09, 24.262], [5.371, 1.362, 20.168], [6.478, 4.59, 24.26], [0.269, 2.101, 15.04], [7.016, 2.4, 15.432], [8.984, 3.194, 14.4], [6.915, 0.857, 15.785], [3.692, 5.994, 18.02], [8.474, 8.65, 14.239], [9.413, 4.758, 12.977], [8.92, 6.577, 18.519], [1.544, 7.979, 15.964], [3.589, 5.675, 16.529], [4.938, 9.584, 20.204], [3.664, 6.963, 15.666], [9.659, 7.452, 12.714], [5.39, 6.398, 13.939], [1.33, 3.116, 16.896], [7.172, 7.297, 15.186], [7.699, 3.242, 18.576], [5.448, 2.247, 17.678], [2.273, 10.106, 16.056], [2.175, 5.1, 16.296], [7.129, 9.876, 19.362], [10.331, 2.808, 18.294], [1.938, 4.083, 11.812], [5.44, 4.872, 19.911]]}, "run_times": ["melt and quench of 2 cells with the learned potential PET-MAD, 64 runs (166 atoms): 2,109 to 5,119 s each on 4 vCPUs (AMD EPYC, Intel Xeon).", "r²SCAN relaxation, 128 runs (166 atoms): 110 to 1,414 s each on 16 vCPUs (AMD EPYC, Intel Xeon).", "HSE06 single point, 4 runs (166 atoms): 738 to 1,141 s each on 16 vCPUs (Intel Xeon)."]}